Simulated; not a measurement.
{"formula": "Nb2CoRh5", "space_group": "Amm2", "property": "orbital make-up of the electronic states", "method": {"name": "r²SCAN, with Löwdin's projections of the states", "program": "our DFT code", "known_error": "In our tests on 61 crystals, our DFT code and VASP agreed within 0.05 eV on a centre and 1 point on a share nine times in ten, but another choice of orbitals often changes a share by 10 to 60% of itself, and typically moves a centre by 0.1 eV, or by 0.3 for an early metal's d and 0.7 for a metal's p."}, "notes": ["Our DFT code projects the states on free atoms' orbitals, made orthogonal by Löwdin's method, and our own script averages over energy, so counts and shares are approximate.", "A shell's centre is the mean energy of the middle 80% of its filled states, over all its element's atoms, and its marks are the means around their 10% and 90% points. Its count includes its share of the bonds, so a formally empty shell has one too.", "Energies are from the Fermi level, and states are counted down to −12 eV, or −17 for Nb 4d. A shell may have gaps between its marks, so its centre is a mean and needn't be a level. Weight in a distant band can pull a mark far out, and the centre too.", "Densities of states are of both spins, and are converged to about 5%, except beside narrow peaks and in dips. Those at the Fermi level are averaged over about 0.1 eV, so beside a steep edge they take in its tail.", "The rest of the states lies in shells that aren't named, such as most elements' outer s, or in no orbital, as between the atoms. Most metals' empty p shells aren't projected on, so their neighbours' counts and shares take in part of that weight.", "The remaining notes are on the crystal's structure and ground state.", "r²SCAN puts the magnetic metals Cr, Fe and Co too low in energy beside many of their compounds, so one that has been made can seem unstable, most of all where that element is among its competing phases.", "r²SCAN can give a metal moments that are too large, or that the real one lacks, and can choose the wrong order."], "values": {"filled_shells": {"Nb 4d": {"electrons_per_atom": 4.1, "centre_eV": -2.96, "lower_mark_eV": -5.3, "upper_mark_eV": -0.6}, "Co 3d": {"electrons_per_atom": 7.7, "centre_eV": -2.36, "lower_mark_eV": -4.4, "upper_mark_eV": -0.7}, "Rh 4d": {"electrons_per_atom": 8.2, "centre_eV": -3.02, "lower_mark_eV": -5.1, "upper_mark_eV": -0.9}}, "states_at_the_fermi_level_per_eV_per_atom": 0.55, "mean_states_per_eV_per_atom_in_ranges_from_the_fermi_level": {"−1.5 to 0 eV": 1.12, "−0.3 to 0 eV": 0.63, "0 to 0.3 eV": 0.55, "0 to 1.5 eV": 0.64}, "shares_at_the_fermi_level_percent": {"Rh 4d": 58, "Nb 4d": 17, "Co 3d": 12, "the rest": 13}, "states_at_the_fermi_level_per_eV_per_atom_of_its_element": {"Nb 4d": 0.38, "Co 3d": 0.5, "Rh 4d": 0.5}}, "structure": {"cell": {"a": 4.383, "b": 5.485, "c": 9.442}, "sites": [["Nb", "2a", 0, 0, 0], ["Nb", "2b", 0.5, 0, 0.3327], ["Co", "2a", 0, 0, 0.5007], ["Rh", "2b", 0.5, 0, 0.8279], ["Rh", "4d", 0, 0.245, 0.7492], ["Rh", "4e", 0.5, 0.2431, 0.5793]], "relaxed_in": "r²SCAN", "starting_structure": "a calculated one from the Open Quantum Materials Database"}, "ground_state": {"method": "r²SCAN", "program": "our DFT code", "energy_above_hull_meV_per_atom": 11, "magnetic_order": "antiferromagnetic"}, "notes_on_the_results": {"notes": ["Within 1.5 eV of the Fermi level the density of states, per eV and atom and averaged over about 0.1 eV, is highest (1.59) at −1.15 eV. Within 1.5 eV of the Fermi level it is lowest (0.47) at +0.35 eV."]}, "run_times": {"this_property": ["Our DFT code, r²SCAN single point with density of states (16 atoms, 224 k-points, 1,260-point k-mesh for the density of states, spin-polarised): 2.3 min on 16 vCPUs (AMD EPYC)."]}}